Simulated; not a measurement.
{"formula": "BaPdAl", "space_group": "P4/nmm", "property": "electric field gradients and quadrupole couplings", "method": {"name": "r²SCAN+rVV10", "program": "our DFT code", "known_error": "In our tests on 74 crystals, 83 quadrupole couplings of various elements lay typically 10% from the measured ones, and within 25% four times in five, though small ones can be far off."}, "notes": ["The gradients are for atoms at rest. Vzz is the tensor's principal value of largest size. A coupling is the size of eQVzz/h, for the isotope's tabulated quadrupole moment Q (Stone, IAEA, INDC(NDS)-0833, 2021).", "The gradient at Pd is what is left of large parts that cancel. In our repeats of gradients over 0.3 × 10²¹ V/m² that passed our other checks, our DFT code's and VASP's sizes differed by over a quarter at 3 of 36 sites of Pd and 12 of 55 of Pt."], "caution": "Some of these results are doubtful; see the notes after them.", "structure": {"origin_choice": 2, "cell": {"a": 4.273, "c": 8.974}, "sites": [["Ba", "2c", 0.25, 0.25, 0.3187], ["Pd", "2c", 0.25, 0.25, 0.8473], ["Al", "2a", 0.75, 0.25, 0]], "relaxed_in": "r²SCAN+rVV10", "starting_structure": "a calculated one from the Alexandria database"}, "values": {"sites": {"Ba": {"Vzz_1e21_V_per_m2": 2.63, "asymmetry": 0.0, "isotope": "137Ba", "quadrupole_coupling_size_MHz": 15.0, "highest_NQR_line_MHz": 7.52}, "Pd": {"Vzz_1e21_V_per_m2": 0.77, "asymmetry": 0.0, "isotope": "105Pd", "quadrupole_coupling_size_MHz": 12.2, "highest_NQR_line_MHz": 3.66}, "Al": {"Vzz_1e21_V_per_m2": -1.14, "asymmetry": 0.0, "Vzz_axis": "along c", "isotope": "27Al", "quadrupole_coupling_size_MHz": 4.03, "highest_NQR_line_MHz": 1.21}}}, "ground_state": {"method": "r²SCAN+rVV10", "program": "our DFT code", "energy_above_hull_meV_per_atom": 34, "magnetic_order": "none"}, "notes_on_the_results": {"notes": ["By Löwdin's projections, Al's p orbital along the axis of Vzz holds 0.78 electrons, and the two across it 0.66 each on average. These counts move charge from anions to cations, so they compare only between sites with like neighbours, and to about 0.03 electron. In our tests an imbalance of under 0.2 electron followed the gradient poorly.", "At Ba and Pd, a coarser mesh of k-points may change the gradient by up to a quarter, or by 0.04 × 10²¹ V/m² where it is small.", "The remaining notes are on the crystal's structure and ground state.", "Another structure of this formula, one built by analogy with a form of BaPdGa, in space group P2_13, lies 28 meV per atom below the crystal."]}, "run_times": {"this_property": ["Our DFT code, r²SCAN+rVV10 single point with electric field gradients (6 atoms, 2,352 k-points): 9 s on 16 vCPUs (AMD EPYC).", "Our DFT code, r²SCAN+rVV10 single point with electric field gradients (6 atoms, 1,152 k-points): 18 s on 4 vCPUs (AMD EPYC).", "Our DFT code, r²SCAN+rVV10 single point (6 atoms, 512 k-points): 14 s on 4 vCPUs (AMD EPYC).", "Together these used 4.5 vCPU-minutes."]}}